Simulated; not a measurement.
{"formula": "Sc6Sn2Ge", "space_group": "P-62m", "property": "Bader charges", "method": {"name": "r²SCAN, with Bader's analysis of the density", "program": "our DFT code", "known_error": "In our tests on over 100 crystals, our DFT code's and VASP's mean charges of an element differed by 0.01 e in the median, and by about 0.3 e at most, in perchlorates, where our DFT code's match a calculation with all the electrons."}, "notes": ["Sites are numbered by element in the order of the structure's list, and are given only where an element's atoms differ by 0.05 e or more.", "A Bader charge is not an oxidation state: in a salt it's usually smaller, and in an alloy it also counts how the atoms share the space.", "Our own script averages the atoms' charges, and gives any maximum of the density on a bond between two like atoms of a non-metal or metalloid to those atoms.", "Electrons between the atoms, as in an electride, count as an atom's unless the density has a maximum there.", "The values leave out spin–orbit coupling.", "The remaining notes are on the crystal's structure and ground state.", "r²SCAN can give a metal moments that are too large, or that the real one lacks, and can choose the wrong order."], "structure": {"cell": {"a": 7.658, "c": 4.045}, "sites": [["Sc", "3f", 0.2448, 0, 0], ["Sc", "3g", 0.597, 0, 0.5], ["Sn", "2c", "1/3", "2/3", 0], ["Ge", "1b", 0, 0, 0.5]], "relaxed_in": "r²SCAN", "starting_structure": "a calculated one from the Alexandria database"}, "values": {"mean_charges_e": {"Sc": 1.28, "Sn": -2.45, "Ge": -2.79}, "charges_of_unlike_sites_e": {"Sc1": 1.25, "Sc2": 1.31}, "mean_basin_volumes_Å3": {"Sc": 14.4, "Sn": 41.5, "Ge": 36.0}}, "ground_state": {"method": "r²SCAN", "program": "our DFT code", "energy_above_hull_meV_per_atom": 10, "magnetic_order": "ferromagnetic"}, "run_times": {"this_property": ["Our DFT code, r²SCAN single point with Bader charges (9 atoms, 588 k-points, spin-polarised): 2.0 min on 4 vCPUs (AMD EPYC)."]}}